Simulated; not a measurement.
{"reaction": "InCpMe2 → InCpMe + Me", "what": "Loss of Me from (cyclopentadienyl)dimethylindium as a radical, in the gas", "ligands": {"Cp": "cyclopentadienyl", "Me": "methyl"}, "about": "Each species is calculated as one uncharged molecule in vacuum, in its lowest form found, whatever its form in a real solid, liquid or vapour. Molecules are chosen to fill series, and some have never been made.", "series": ["Loss of Me from MCpMe2 as a radical, in the gas", "Loss of Me from InMe2Z as a radical, in the gas"], "method": {"program": "Our DFT code, in Gaussian basis sets, with all electrons and scalar relativity (X2C).", "structures": "Shapes, conformers and spins were searched with the learned potential OrbMol-v2. The lowest few of each spin were then relaxed in PBE0-D3(BJ), which also gave the harmonic vibrations. That used x2c-TZVPPall on C and H, and the energies' basis on other atoms.", "energies": "Single points on those structures, each with a search for lower electronic states, in x2c-TZVPPall (quadruple zeta from K on) with added diffuse functions, and with no counterpoise correction. Open shells are unrestricted, and so is a singlet where that lowers it. Each species has the spin that is lowest in ωB97M-V, which is the main method. ωB97M(2) is a double hybrid.", "CCSD(T)": "On restricted Hartree–Fock orbitals, in x2c-TZVPPall, plus MP2's change on going to x2c-QZVPPall with added diffuse functions. Hf to Hg instead have cc-pwCVTZ-PP and cc-pwCVQZ-PP, with core potentials. The valence is correlated, with any shells just under it, and the rest is frozen. It isn't extrapolated to a complete basis.", "ωB97M-V in PySCF": "A repeat in a second code, PySCF, on the same structures, in def2-TZVPPD, which has core potentials beyond Kr and otherwise no relativity.", "thermal_terms": "An ideal gas at 1 bar, of rigid rotors with PBE0-D3(BJ)'s unscaled harmonic vibrations. The entropy of modes under about 100 cm⁻¹ is damped by Grimme's formula. Only one conformer counts, so entropies and free energies of floppy molecules are rough. All the methods share these terms, and the spin–orbit shift.", "charges_and_bond_orders": "Intrinsic charges and spin populations come from our DFT code's own form of intrinsic atomic orbitals, and bond orders are Wiberg–Mayer indices in similar orbitals.", "spin_orbit_coupling": "Its shift is that of self-consistent two-component PBE0, in a triple-zeta basis with spin–orbit core potentials on heavy atoms. A light degenerate radical has its first-order lowering instead, and a free F, Cl or Br atom has its hydride's shift plus that lowering (an atom's from our DFT code's built-in PBE atom)."}, "check_against_measurements": "This reaction counts as unchecked, as the check had too few cases like it. On 36 measured main-group bond enthalpies (nearly all to H, halogens or alkyls, and none of them to Ga or In), ωB97M-V is off by a mean of 10 kJ/mol (3.1%), and passes the marks that were set beforehand.", "check_of_the_search": "Of 139 random reactions that were searched again, with 2.5 times the effort and other random starts, 0 of 263 species and 2 of 32 saddles came out over 4 kJ/mol lower. The largest fall in a barrier was 41 kJ/mol (13%). The reaction enthalpies moved by a mean of 0.1 kJ/mol (0.04%). That leaves out 1 whose repeat hadn't ended.", "products_less_reactants": {"enthalpy_at_298_K_kJ_per_mol": {"ωB97M-V": 253.5, "PBE0-D3(BJ)": 242.1, "r²SCAN-D4": 221.5, "ωB97M(2)": 253.0, "CCSD(T)": 245.0, "ωB97M-V in PySCF": 252.5}, "agreement": "The 6 values agree on its sign. They span 32 kJ/mol, or 13% of ωB97M-V's.", "its_parts_kJ_per_mol": {"ωB97M-V electronic energy": 267.2, "spin–orbit shift": 0.4, "PBE0-D3(BJ) zero-point energy": -19.1, "heating to 298 K": 5.0}, "PBE0-D3(BJ)_entropy_at_298_K_J_per_mol_K": 171, "ωB97M-V_Gibbs_energy_at_1_bar_kJ_per_mol": {"298 K": 202, "500 K": 167, "700 K": 132}, "D3(BJ)_dispersion's_part_of_PBE0's_value_kJ_per_mol": 9.0}, "the_broken_bond_in_PBE0-D3(BJ)": {"ligand": "Me", "distances_Å": {"In–C": 2.157}, "bond_order": 0.85, "relaxed_force_constant_N_per_m": 187, "ligand's_intrinsic_charge_e": -0.31, "ligand's_Bader_charge_e": -0.38, "electronic_energy_to_part_the_unrelaxed_fragments_kJ_per_mol": 294, "their_relaxation_afterwards_kJ_per_mol": {"the rest": -7, "the ligand": -33}}, "ceilings_on_the_rate": {"method": "A rough ceiling, as no path was searched: the equilibrium constant, times the rate at which the two products would rejoin if every collision of hard spheres 5 Å across did so, and at most kT/h. A barrier to rejoining, a change of spin or the need to line up makes the real rate lower, perhaps by powers of ten. It's the forward rate alone, in the high-pressure limit, so a small molecule at a reactor's pressure can be far slower, and a surface far faster. The rates aren't checked against measurements, and an error of 10 kJ/mol changes one 8-fold at 300 °C. The methods share their entropies, whose error can be tenfold too, and isn't in the spread.", "200 °C": {"log10_of_the_rate_per_s": {"ωB97M-V": -8.9, "PBE0-D3(BJ)": -7.7, "r²SCAN-D4": -5.4, "ωB97M(2)": -8.9, "CCSD(T)": -8.0}, "spread_across_methods_in_powers_of_ten": 3.5, "in_ωB97M-V": {"set_by": "the products' parting", "ΔH_kJ_per_mol": 254, "log10_of_the_prefactor_of_exp(−ΔH/RT)_per_s": 19.1}}, "300 °C": {"log10_of_the_rate_per_s": {"ωB97M-V": -4.1, "PBE0-D3(BJ)": -3.0, "r²SCAN-D4": -1.2, "ωB97M(2)": -4.0, "CCSD(T)": -3.3}, "spread_across_methods_in_powers_of_ten": 2.9, "in_ωB97M-V": {"set_by": "the products' parting", "ΔH_kJ_per_mol": 253, "log10_of_the_prefactor_of_exp(−ΔH/RT)_per_s": 19.0}}, "400 °C": {"log10_of_the_rate_per_s": {"ωB97M-V": -0.7, "PBE0-D3(BJ)": 0.2, "r²SCAN-D4": 1.8, "ωB97M(2)": -0.6, "CCSD(T)": 0.0}, "spread_across_methods_in_powers_of_ten": 2.5, "in_ωB97M-V": {"set_by": "the products' parting", "ΔH_kJ_per_mol": 252, "log10_of_the_prefactor_of_exp(−ΔH/RT)_per_s": 18.9}}}, "species": [{"species": "InCpMe2", "name": "(cyclopentadienyl)dimethylindium", "formula": "C7H11In", "spin": "singlet", "starts_relaxed": {"by the learned potential": 24, "by DFT, until clearly higher": 1}, "in_PBE0-D3(BJ)": {"bonds_to_the_centre": [{"ligand": "Cp", "count": 1, "binds": "by 2 of its 5 possible donor atoms", "distances_Å": {"In–C": [2.388, 2.389, 2.997, 2.998, 3.315]}, "sum_of_those_bonds'_orders": 0.9, "ligand's_intrinsic_charge_e": -0.42}, {"ligand": "Me", "count": 1, "distances_Å": {"In–C": 2.137}, "bond_order": 0.89, "relaxed_force_constant_N_per_m": 199, "ligand's_intrinsic_charge_e": -0.28}, {"ligand": "Me", "count": 1, "distances_Å": {"In–C": 2.157}, "bond_order": 0.85, "relaxed_force_constant_N_per_m": 187, "ligand's_intrinsic_charge_e": -0.31}], "angles_degrees": {"C–In–C": [134], "C–In–Cp": [110, 116]}, "centre's_charge_e": {"intrinsic": 1.0, "Bader": 1.25}, "dipole_moment_D": 1.85, "highest_filled_level_eV": -6.24, "orbital_gap_eV": 5.49, "zero_point_energy_kJ_per_mol": 403.9, "entropy_at_298_K_J_per_mol_K": 432, "strongest_harmonic_infrared_bands_[cm⁻¹,km/mol]": [[316, 35], [746, 121], [767, 93], [804, 114], [1015, 37]], "atoms_Å": "In 0.000 0.000 0.000; C -1.508 -1.817 -0.358; C -0.311 -2.085 -1.125; C 0.498 -2.936 -0.343; C -0.162 -3.197 0.861; C -1.383 -2.516 0.861; H -2.410 -1.362 -0.745; H -0.179 -1.861 -2.175; H 1.468 -3.313 -0.634; H 0.229 -3.786 1.678; H -2.111 -2.513 1.659; C 1.137 -0.112 1.806; H 0.700 0.544 2.560; H 2.162 0.208 1.619; H 1.133 -1.138 2.166; C -0.507 1.606 -1.348; H -1.128 1.230 -2.161; H -1.053 2.387 -0.818; H 0.397 2.047 -1.768"}}, {"species": "InCpMe", "name": "(cyclopentadienyl)(methyl)indium", "formula": "C6H8In", "spin": "doublet", "⟨S²⟩_in_ωB97M-V": 0.762, "starts_relaxed": {"by the learned potential": 24, "by DFT, until clearly higher": 1}, "in_PBE0-D3(BJ)": {"bonds_to_the_centre": [{"ligand": "Cp", "count": 1, "binds": "by 5 of its 5 possible donor atoms", "distances_Å": {"In–C": [2.541, 2.594, 2.61, 2.727, 2.739]}, "sum_of_those_bonds'_orders": 1.02, "ligand's_intrinsic_charge_e": -0.37}, {"ligand": "Me", "count": 1, "distances_Å": {"In–C": 2.27}, "bond_order": 0.8, "relaxed_force_constant_N_per_m": 45, "ligand's_intrinsic_charge_e": -0.22}], "angles_degrees": {"C–In–Cp": [109]}, "centre's_charge_e": {"intrinsic": 0.58, "Bader": 0.78}, "centre's_intrinsic_spin_population": 0.47, "dipole_moment_D": 1.08, "highest_filled_level_eV": -4.95, "orbital_gap_eV": 2.48, "zero_point_energy_kJ_per_mol": 306.6, "entropy_at_298_K_J_per_mol_K": 409, "strongest_harmonic_infrared_bands_[cm⁻¹,km/mol]": [[226, 38], [776, 13], [792, 202], [1031, 30], [1052, 15]], "atoms_Å": "In 0.000 0.000 0.000; C 2.711 0.233 -0.192; C 2.364 -0.793 0.715; C 1.753 -1.839 -0.025; C 1.692 -1.428 -1.381; C 2.301 -0.158 -1.477; H 3.200 1.161 0.063; H 2.582 -0.812 1.772; H 1.408 -2.782 0.371; H 1.307 -2.015 -2.202; H 2.416 0.420 -2.382; C -0.195 2.122 -0.781; H -1.189 2.476 -0.518; H 0.588 2.702 -0.298; H -0.052 2.069 -1.858"}}, {"species": "Me", "name": "methyl radical", "formula": "CH3", "smiles": "[CH3]", "spin": "doublet", "⟨S²⟩_in_ωB97M-V": 0.753}], "run_times": ["search over shapes, conformers and spins, with the learned potential OrbMol-v2, 3 runs (4 to 19 atoms): 14 to 116 s each on 4 vCPUs (AMD EPYC).", "PBE0-D3(BJ) relaxations and vibrations, in our DFT code, 2 runs (15 to 19 atoms): 234 to 313 s each on 8 vCPUs (AMD EPYC).", "single points in four functionals, with PBE0's charges and bond orders, in our DFT code, 2 runs (15 to 19 atoms): 107 to 169 s each on 8 vCPUs (AMD EPYC).", "PBE0-D3(BJ) relaxations and vibrations, in our DFT code (4 atoms): 14 s on 4 vCPUs (Intel Xeon).", "single points in four functionals, with PBE0's charges and bond orders, in our DFT code (4 atoms): 15 s on 4 vCPUs (AMD EPYC).", "PBE0 single points without and with spin–orbit coupling, in our DFT code (19 atoms): 15 s on 8 vCPUs (AMD EPYC).", "CCSD(T) in a triple-zeta basis, and MP2 in a quadruple-zeta one, in our DFT code, 2 runs (15 to 19 atoms): 481 to 865 s each on 16 vCPUs (AMD EPYC).", "PBE0 single points without and with spin–orbit coupling, in our DFT code, 2 runs (4 to 15 atoms): 3 to 102 s each on 4 vCPUs (AMD EPYC).", "CCSD(T) in a triple-zeta basis, and MP2 in a quadruple-zeta one, in our DFT code (4 atoms): 4 s on 4 vCPUs (AMD EPYC).", "PBE0-D3(BJ) single points of the two unrelaxed fragments, in our DFT code (15 atoms): 12 s on 4 vCPUs (AMD EPYC)."]}